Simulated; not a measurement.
{"formula": "NaSr3Be3(BO3)3F4", "space_group": "R3m", "property": "surface energy and band edges", "of": {"face": "(0 1 -1 2)", "terminations": ["2 O, with Sr2O2 at 0.43 Å beneath it as cut", "Na, with OF2 at 0.91 Å beneath it as cut"]}, "method": {"name": "r²SCAN on a slab", "program": "dft"}, "notes": ["The cut breaks 8.6 Sr–O (2.64 to 3.00 Å), 2.9 Be–O (1.58 Å), 2.9 Sr–F (2.44 Å) and 1.4 Na–F (2.33 Å) bonds per nm², for the two new faces together.", "The slab's two sides differ, so its energy and stress are their means, and any pair of numbers is in the order of the terminations.", "The slab is bare and stoichiometric. A learned potential (PET-OMat) chose its cut.", "The remaining notes are on the crystal's structure and ground state.", "The gap in r²SCAN is typically 20 to 30% too narrow, by our tests."], "caution": "Some of these results are doubtful; see the notes after them.", "values": {"mean_surface_energy_J_per_m2": null, "ionisation_energy_eV": null, "electron_affinity_eV": null}, "structure": {"cell": {"a": 10.506, "c": 8.373}, "sites": [["Na", "3a", 0, 0, 0.0003], ["Sr", "9b", 0.1308, 0.8692, 0.6671], ["Be", "9b", 0.242, 0.758, 0.9687], ["B", "9b", 0.1556, 0.8444, 0.1921], ["O", "9b", 0.2297, 0.7703, 0.1554], ["O", "18c", 0.0059, 0.2413, 0.2095], ["F", "3a", 0, 0, 0.2788], ["F", "9b", 0.2397, 0.7603, 0.4977]], "relaxed_in": "r²SCAN", "starting_structure": "a measured one from the Crystallography Open Database", "slab": {"atoms": 115, "thickness_A": 19.0, "surface_cell": {"a": 6.68, "b": 10.51, "gamma": 90.0}}}, "ground_state": {"method": "r²SCAN", "program": "dft", "energy_above_hull_meV_per_atom": 44, "magnetic_order": "none"}, "notes_on_the_results": {"notes": ["As cut, the slab has an electric field inside, from a polar cut or from charge that passes between its sides, and it wasn't relaxed. Another termination of this face needn't have one. Such a field tilts a slab's levels, and makes its energy depend on its thickness. So its figures are unreliable, and none is given as a value."], "on_the_method": {"known_error": "None applies, since it gives no value."}}, "run_times": {"this_property": ["The learned potential PET-OMat, first guess at the structure, which DFT may not use (23 atoms): 10 s on 4 vCPUs (AMD EPYC).", "The learned potential PET-OMat, screening and relaxations of candidate slabs, 5 runs (at most 128 atoms): from 2.2 min (1 face) to 13 min (12 faces) on 16 vCPUs, summing to 27 min.", "r²SCAN single point, 18 runs: from 17 s (46 atoms, 9 k-points, cell with vacuum) to 16 min (184 atoms, 36 k-points, cell with vacuum) on 16 vCPUs, summing to 62 min.", "r²SCAN single point, 5 runs (23 atoms): from 15 s (36 k-points) to 27 s (60 k-points) on 4 vCPUs (AMD EPYC), summing to 1.7 min.", "r²SCAN relaxation in a fixed cell (46 atoms, 6 k-points, cell with vacuum, 7 steps): 25 s on 16 vCPUs (AMD EPYC).", "r²SCAN single point with band energies (23 atoms, 3×3×3 k-mesh, bands at 1 k-point): 10 s on 4 vCPUs (AMD EPYC).", "HSE06 single point with band energies (23 atoms, 3×3×3 k-mesh, bands at 1 k-point): 16 s on 16 vCPUs (AMD EPYC).", "Together these used 24 vCPU-hours.", "These runs were for 8 cuts of its faces together."]}}